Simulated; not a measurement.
{"formula": "SrBiMnSbO6", "space_group": "Pc", "property": "band gap", "method": {"name": "HSE06, without phonons or spin–orbit coupling, but for the values that name the coupling", "program": "dft", "known_error": "In our tests on 44 magnetic insulators of 3d metals, HSE06 missed the measured gap, mostly an edge of absorption, by 0.7 eV on average, and was usually too wide."}, "notes": ["Whether the gap is direct is judged in the zone of the magnetic cell, which is twice as large as the crystal's primitive cell and folds its bands.", "Excitations within a partly filled d shell can absorb light far below this gap.", "That is with the moments along c, and is only an estimate, since a magnet's band edges may be other states in the two methods.", "The remaining notes are on the crystal's structure and ground state.", "r²SCAN+U can choose the wrong magnetic order, or give one to a crystal that really has none."], "caution": "The crystal's structure or ground state is in some doubt; see the notes after the results.", "values": {"band_gap_eV": 3.71, "gap_type": "indirect", "least_direct_gap_eV": 3.74, "band_gap_with_spin_orbit_eV": 3.23, "sizes_of_the_largest_moments_within_atomic_spheres_μB": {"Mn": 4.21}}, "structure": {"cell": {"a": 5.585, "b": 5.885, "c": 9.855, "beta": 124.45}, "sites": [["Sr", "2a", 0, 0.2069, 0], ["Bi", "2a", 0.4613, 0.3145, 0.4733], ["Mn", "2a", 0.2394, 0.2383, 0.7476], ["Sb", "2a", 0.7422, 0.2444, 0.2555], ["O", "2a", 0.0011, 0.4873, 0.8103], ["O", "2a", 0.0785, 0.0601, 0.2973], ["O", "2a", 0.4236, 0.43, 0.241], ["O", "2a", 0.5119, 0.0336, 0.7103], ["O", "2a", 0.5696, 0.2939, 0.0176], ["O", "2a", 0.8862, 0.2189, 0.4946]], "relaxed_in": "r²SCAN+U (U = 1.7 eV on Mn)", "starting_structure": "a calculated one from the Alexandria database"}, "ground_state": {"method": "r²SCAN+U", "program": "dft", "energy_above_hull_meV_per_atom": 1, "band_gap_eV": 2.94, "band_gap_with_spin_orbit_eV": 2.47, "magnetic_order": "antiferromagnetic"}, "notes_on_the_results": {"notes": ["The gap with spin–orbit coupling is HSE06's, less the 0.48 eV that the coupling takes from the gap in r²SCAN+U on this structure.", "The remaining notes are on the crystal's structure and ground state.", "The ground state's band edges weren't searched for again with spin–orbit coupling, so its gap with that may be too wide."]}, "run_times": {"this_property": ["HSE06 single point with band energies (40 atoms, 16 k-points, bands at 3 k-points, spin-polarised): 87 s on 32 vCPUs (AMD EPYC)."]}}